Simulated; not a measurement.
{"formula": "ScZrRh", "space_group": "Cmcm", "property": "optical response and colour of a metal", "method": {"name": "r²SCAN", "program": "dft", "known_error": "In our tests on 21 metals, its reflectance near 633 nm missed the measured one by 4 percentage points in the median, but by 19 to 28 in copper, TiN and AuAl₂, and in an earlier test by 38 in VN."}, "notes": ["The spectrum is that of independent particles, without local fields or spin–orbit coupling. The free electrons' damping isn't calculated, but taken as 0.1 eV. The transitions between bands are smeared by 0.1 eV, and their lifetimes, which would smooth peaks and dips, are left out.", "A reflectance is a flat surface's at normal incidence, and the colour is that of its mirror reflection in daylight. They and ε are means over polarisations. The film is free-standing and has that mean ε, and the sunlight is AM1.5G. The sphere is far smaller than the wavelength, and a value for a range is a mean over photon energy.", "The lowest plasmon is taken as the first energy at which ε₁ rises through zero with an ε₂ under 2, or under 5 if that zero is sharp. The strongest peak of energy loss can lie far higher. Over 8 eV ε₁ often grazes zero, so the plasmon can be many eV wide, and another zero could have counted. Its energy hasn't been tested against measurement."], "structure": {"cell": {"a": 3.342, "b": 14.271, "c": 4.777}, "sites": [["Sc", "4c", 0, 0.0751, 0.25], ["Zr", "4c", 0, 0.7705, 0.25], ["Rh", "4c", 0, 0.4212, 0.25]], "relaxed_in": "r²SCAN", "starting_structure": "a calculated one from the Alexandria database"}, "values": {"unscreened_plasma_energy_of_free_electrons_eV": 3.93, "least_unscreened_plasma_energy_over_polarisations_eV": 2.61, "polarisation_of_plasmon_and_onset": "along a", "lowest_plasmon_eV": 13.82, "interband_onset_eV": null, "reflectance_percent": {"450 nm": 48, "550 nm": 56, "633 nm": 59, "650 nm": 60}, "permittivity_at_633_nm": {"ε1": -4.7, "ε2": 21}, "interband_ε2": {"0.5 eV": 67, "0.75 eV": 53, "1 eV": 39, "1.25 eV": 37, "1.5 eV": 31, "2 eV": 20, "3 eV": 12, "5 eV": 9.8}, "plasmonic_quality_−ε1/ε2_at_633_nm": 0.23, "colour_CIELAB": {"L*": 79, "a*": 1, "b*": 7, "C*": 8}, "sunlight_absorbed_by_an_opaque_piece_percent": 40, "daylight_through_a_10_nm_film_percent": 25, "width_of_hyperbolic_range_eV": 0.0, "absorption_of_a_small_sphere_in_water_um2_per_um3": {"400 to 700 nm": 17, "700 to 1350 nm": 4.3}, "mean_interband_ε2_from_800_to_2500_nm": 44}, "ground_state": {"method": "r²SCAN", "program": "dft", "energy_above_hull_meV_per_atom": 67, "magnetic_order": "none"}, "notes_on_the_results": {"notes": ["The free electrons' plasma energy is 3.93 eV (5.0 along a, 2.6 along b and 3.9 along c). The plasmon is given for light polarised along a, where the crystal conducts best. That polarisation's ε₁ first rises through zero at 2.82 eV, but with an ε₂ of 11 that is too damped to count as a plasmon. The lowest zero that is sharp, or has little loss, is the plasmon at 13.82 eV.", "Up to 8 eV, the mean ε₂ of the transitions between bands has a local peak of 15 at 4.0 eV. For light polarised along a, the ε₂ of the transitions between bands is already over 1 at 0.3 eV, the lowest energy that is looked at, so no onset is given. A clear window, in which it stays under 1 just above the plasmon, is looked for only where the plasmon lies under 5 eV.", "At 633 nm, depending on the polarisation, it reflects 59% along a, 60% along b and 58% along c, a contrast of 2 points.", "The absorption of a small sphere of it in water has no strong, clear peak between 0.5 and 5 eV, but rises to 54 μm² per μm³ by 5 eV. The sphere's plasmon needs ε₁ near −3.5 and a small ε₂.", "From 0.32 eV to 1.53 eV, ε₁ is negative for one polarisation and positive for another, and that is the widest of several such stretches. But to count as hyperbolic it has to be larger in size than ε₂ in both, and no such range is 0.05 eV wide. Within that stretch it comes nearest at 0.56 eV, where ε is −50 + 82i along a, 23 + 63i along b and −20 + 68i along c."]}, "run_times": {"this_property": ["r²SCAN single point with independent-particle optics (6 atoms, 560 k-points, 280-point k-mesh for the optics, 106 bands, k·p interpolation between the k-points): 77 s on 4 vCPUs (AMD EPYC)."]}}